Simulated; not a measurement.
{"formula": "KNa2SbF6", "space_group": "R3", "property": "relaxed structure and formation energy", "method": {"name": "r²SCAN", "program": "dft", "known_error": "On oxides and halides in our tests, it missed measured formation enthalpies by 0.07 eV per atom and volumes by 1% on average. Its competing phases and elements may have used any of our builds. Put on one zero, their energies agreed within 0.13 meV per atom in nine of ten, but about one magnetic run in fifty ended in another state."}, "notes": ["A learned potential took the relaxation's first steps, and DFT finished it. No distortion of lower symmetry was looked for, except any that an order of spins or orbitals brings, so the crystal may be unstable against one.", "The values with spin–orbit coupling rest on a further run, with no atom moved. All the others leave it out.", "The hull is built from a list of measured and predicted phases of these elements, in the same method. Most of those were relaxed by a learned potential and then loosely by DFT, which in a few left the potential's cell as it was.", "A label such as Na1 counts that element's sites, in the structure's order.", "The formation energy is relative to bcc K, bcc Na, rhombohedral Sb and F₂ molecules.", "The gap of a halide in r²SCAN is typically 25 to 35% too narrow, by our tests."], "values": {"formation_energy_eV_per_atom": -2.797, "energy_above_hull_meV_per_atom": 35, "cohesive_energy_eV_per_atom": 3.88, "band_gap_eV": 5.05, "gap_is_direct": false, "least_direct_gap_eV": 5.12, "density_g_per_cm3": 3.48, "volume_Å3_per_atom": 15.3, "magnetic_order": "none", "formation_energy_with_spin_orbit_eV_per_atom": -2.792, "band_gap_with_spin_orbit_eV": 5.01, "least_direct_gap_with_spin_orbit_eV": 5.08, "dimensions_of_bonding": 3, "is_polar": true, "nearest_neighbours_Å": {"Sb–F": 2.06, "Na–F": 2.2, "K–F": 2.59}, "neighbours": {"K": "9 F (3 at 2.59, 3 at 2.81 and 3 at 3.31 Å) and 1 Na at 3.28 Å [3 more F at 3.76 Å]", "Na1": "6 F (3 at 2.26 and 3 at 2.35 Å)", "Na2": "6 F (3 at 2.20 and 3 at 2.36 Å) [NaF₆ octahedron, angles 67 to 102°]", "Sb": "6 F (3 at 2.06 and 3 at 2.31 Å)", "F1": "2 Na at 2.20 and 2.26 Å, 1 Sb at 2.31 Å and 2 K at 2.81 and 3.31 Å", "F2": "1 Sb at 2.06 Å, 2 Na at 2.35 and 2.36 Å and 1 K at 2.59 Å"}, "shortest_distances_of_other_pairs_Å": {"Na–Sb": 3.24}, "lowest_mixture_of_other_formulas": [{"formula": "K2SbF5", "space_group": "Cmcm", "share_of_atoms": 0.4, "formation_energy_eV_per_atom": -2.828, "structure_is_from": "the Materials Project"}, {"formula": "Na2SbF5", "space_group": "P2_12_12_1", "share_of_atoms": 0.4, "formation_energy_eV_per_atom": -2.776, "structure_is_from": "the Materials Project"}, {"formula": "NaF", "space_group": "Fm-3m", "share_of_atoms": 0.2, "formation_energy_eV_per_atom": -2.951, "structure_is_from": "the Materials Project"}], "energy_above_that_mixture_meV_per_atom": 35}, "structure": {"cell": {"a": 6.116, "c": 14.17}, "sites": [["K", "3a", 0, 0, 0], ["Na", "3a", 0, 0, 0.2313], ["Na", "3a", 0, 0, 0.7433], ["Sb", "3a", 0, 0, 0.515], ["F", "9b", 0.0382, 0.3394, 0.8123], ["F", "9b", 0.1055, 0.6971, 0.2812]], "relaxed_in": "r²SCAN", "before_relaxation": {"source": "a calculated one from the Alexandria database", "space_group": "R3", "cell": {"a": 6.162, "c": 15.044}, "sites": [["K", "3a", 0, 0, 0], ["Na", "3a", 0, 0, 0.2205], ["Na", "3a", 0, 0, 0.7361], ["Sb", "3a", 0, 0, 0.5142], ["F", "9b", 0.0299, 0.3439, 0.801], ["F", "9b", 0.101, 0.7004, 0.2761]]}}, "notes_on_the_results": {"notes": ["Through its 6 F, Na1 shares edges with 3 Sb, and corners with 6 Na (Na–F–Na 134 to 137°). Through its 6 F, Na2 shares a face with 1 Sb, and corners with 6 Na (Na–F–Na 134 to 137°) and 3 Sb. Through its 6 F, Sb shares a face with 1 Na, edges with 3 Na, and corners with 3 Na. That count leaves out K.", "Another structure of this formula, one from the Materials Project in space group Fm-3m, lies 313 meV per atom above the crystal.", "No moments survive from a start with parallel spins.", "The band gap is indirect, from a point near k = (0, 0.39, 1.37) to the zone-boundary point k = (0, 0, 1.5). The least direct gap lies at the zone-boundary point k = (0, 0, 1.5). Here k is in the reciprocal axes of the conventional cell."]}, "run_times": {"relaxation_and_ground_state": ["The learned potential PET-MAD, first guess at the structure, which DFT may not use (10 atoms): 21 s on 4 vCPUs (Intel Xeon).", "r²SCAN single point, 3 runs (10 atoms): from 6 s (50 k-points) to 11 s (7×7×7 k-mesh) on 4 vCPUs (Intel Xeon), summing to 25 s.", "r²SCAN relaxation (10 atoms, 4×4×4 k-mesh, 6 steps): 11 s on 4 vCPUs (Intel Xeon).", "r²SCAN single point with band energies, 2 runs (10 atoms, 4×4×4 k-mesh): 11 s (bands at 48 k-points) and 24 s (bands at 82 k-points) on 4 vCPUs (Intel Xeon).", "r²SCAN+SOC single point with band energies (10 atoms, 50 k-points, bands at 8 k-points): 18 s on 4 vCPUs (Intel Xeon).", "Together these used 7.3 vCPU-minutes."]}}